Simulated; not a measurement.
{"formula": "Pd7Pt2", "space_group": "P-31m", "property": "magnetic moments under pressure", "method": {"name": "r²SCAN, from cells of slightly less and more volume with the shape and atoms relaxed, at 0 K", "program": "dft", "known_error": "In our tests of r²SCAN on three strongly magnetic metals, the net moment's fall with pressure was within 12% of the measured one in two of them, but three times too small in YFe₂, and in 29 crystals whose d ln m/d ln V was 1 or more, another meta-GGA found no magnetic order in half, and typically differed by a factor of two in the rest."}, "notes": ["The values leave out spin–orbit coupling.", "The remaining notes are on the crystal's structure and ground state.", "The magnetic orders were compared without spin–orbit coupling, which is strong on Pt, and can change which is lowest."], "caution": "The crystal's structure or ground state is in some doubt; see the notes after the results.", "values": {"log_moment_slope_with_log_volume": 2.67, "hydrostatic_bulk_modulus_GPa": 199}, "structure": {"cell": {"a": 4.792, "c": 6.803}, "sites": [["Pd", "1a", 0, 0, 0], ["Pd", "6k", 0.3338, 0, 0.3342], ["Pt", "2c", "1/3", "2/3", 0]], "relaxed_in": "r²SCAN", "starting_structure": "a calculated one from the Alexandria database"}, "ground_state": {"method": "r²SCAN", "program": "dft", "energy_above_hull_meV_per_atom": 7, "magnetic_order": "ferromagnetic"}, "notes_on_the_results": {"notes": ["With 2% less and more volume (steps of 0.02 in ln V), and the shape and atoms relaxed, in the same magnetic order, the pressure changes by +4.18 and −3.77 GPa, which is a bulk modulus of 199 GPa. Each 1% of volume changes a by 0.34% and c by 0.33%.", "The integral of the spin density's size, which is 0.44 μB per atom, changes by −6.46% when squeezed and by +4.21% when stretched, so d ln m/d ln V is 2.67. The net moment changes by −0.225 and +0.143 μB per formula unit.", "The remaining notes are on the crystal's structure and ground state.", "DFT often gives a metal weak moments that the real one lacks, so this one's may not be real.", "Spin–orbit coupling takes the ground state's largest spin moment from 0.42 to 0.24 μB."]}, "run_times": {"this_property": ["r²SCAN relaxation in a fixed cell, 5 runs (9 atoms, 648 k-points, spin-polarised): from 17 s (1 step) to 25 s (3 steps) on 16 vCPUs (AMD EPYC), summing to 1.7 min."]}}